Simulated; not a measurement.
{"formula": "BaAu2Zn", "space_group": "R-3m", "property": "electric field gradients and quadrupole couplings", "method": {"name": "r²SCAN", "program": "dft", "known_error": "These runs use's own PAW data, which differ from the ground state's."}, "notes": ["The gradients are for atoms at rest. Vzz is the tensor's principal value of largest size. A coupling is the size of eQVzz/h, for the isotope's tabulated quadrupole moment Q (Stone, IAEA, INDC(NDS)-0833, 2021).", "Spin–orbit coupling is left out, which can move the gradients at and beside Au. In our tests it moved some heavy elements' by next to nothing, and Bi's in Bi₂Se₃ by over half."], "caution": "Some of these results are doubtful; see the notes after them.", "values": {"sites": {"Ba": {"Vzz_1e21_V_per_m2": -9.7, "asymmetry": 0.0, "isotope": "137Ba", "quadrupole_coupling_size_MHz": 55.3, "highest_NQR_line_MHz": 27.7}, "Au": {"Vzz_1e21_V_per_m2": 23.1, "asymmetry": 0.0, "Vzz_axis": "along c", "isotope": "197Au", "quadrupole_coupling_size_MHz": 305, "highest_NQR_line_MHz": 153}, "Zn": {"Vzz_1e21_V_per_m2": 7.08, "asymmetry": 0.0, "isotope": "67Zn", "quadrupole_coupling_size_MHz": 20.9, "highest_NQR_line_MHz": 6.26}}}, "structure": {"cell": {"a": 4.578, "c": 16.792}, "sites": [["Ba", "3a", 0, 0, 0], ["Au", "6c", 0, 0, 0.2026], ["Zn", "3b", 0, 0, 0.5]], "relaxed_in": "r²SCAN", "starting_structure": "a calculated one from the Alexandria database"}, "ground_state": {"method": "r²SCAN", "program": "dft", "energy_above_hull_meV_per_atom": 46, "magnetic_order": "none"}, "notes_on_the_results": {"notes": ["By Löwdin's projections in the DFT code, Au's d orbitals hold 9.75 electrons, and dxy + dx²−y² − (dxz + dyz)/2 − dz² is −0.01, with z along the axis of Vzz. These counts move charge from anions to cations, so they compare only between sites with like neighbours, and to about 0.03 electron. A positive imbalance makes Vzz more positive, but uneven p orbitals, which aren't counted, often outweigh it.", "The gradient at Au is less sure than the known error says. Those of linear gold(I) were 11 to 38% too small, and those of square-planar gold(III) up to 1.9 mm/s off, most of all where the measured one is near zero.", "At Ba and Zn, a coarser mesh of k-points may change the gradient by up to a quarter, or by 0.04 × 10²¹ V/m² where it is small."]}, "run_times": {"this_property": ["r²SCAN single point with electric field gradients (4 atoms, 12,348 k-points): 3.8 min on 4 vCPUs (Intel Xeon).", "r²SCAN single point with electric field gradients on a coarser k-mesh as a check (4 atoms, 5,324 k-points): 38 s on 4 vCPUs (Intel Xeon).", "r²SCAN single point (4 atoms, 2,646 k-points): 26 s on 4 vCPUs (AMD EPYC).", "Together these used 20 vCPU-minutes."]}}